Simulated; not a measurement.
{"formula": "La2PtZn", "space_group": "Amm2", "property": "plasma frequency and Fermi velocity", "method": {"name": "r²SCAN", "program": "The DFT code and BoltzTraP2 26.3.1", "known_error": "In our tests on 28 metals, its plasma frequencies missed the measured ones by 13% in the median and were mostly too high, most of all in the magnets Fe and FeSn, at 1.7 and 2.6 times the measured."}, "notes": ["BoltzTraP2 interpolated the bands from 1388 irreducible k-points. The sums over the Fermi surface are at 300 K, without spin–orbit coupling. The plasma frequency is Drude's, unscreened. All electrons are taken to have one mean free path λ, which isn't calculated. Correlations that make electrons heavier are left out."], "structure": {"cell": {"a": 4.56, "b": 4.046, "c": 11.424}, "sites": [["La", "2a", 0, 0, 0], ["La", "2b", 0.5, 0, 0.2722], ["Pt", "2a", 0, 0, 0.7046], ["Zn", "2b", 0.5, 0, 0.5623]], "relaxed_in": "r²SCAN", "starting_structure": "a calculated one from the Alexandria database"}, "values": {"plasma_frequency_eV": 3.14, "rms_fermi_velocity_1e5_m_per_s": 3.69, "resistivity_times_mean_free_path_1e-16_ohm_m2": 19.6, "lowest_plasma_frequency_eV": 3.06, "highest_plasma_frequency_eV": 3.25, "resistivity_times_mean_free_path_along_best_axis_1e-16_ohm_m2": 18.8, "resistivity_times_mean_free_path_along_worst_axis_1e-16_ohm_m2": 21.1}, "ground_state": {"method": "r²SCAN", "program": "dft", "energy_above_hull_meV_per_atom": 37, "magnetic_order": "none"}, "notes_on_the_results": {"notes": ["The plasma frequency is 3.25 eV along b, 3.10 along c and 3.06 along a, with a root mean square of 3.14. On their own k-mesh, these sums have 0.73 states per eV and atom at the Fermi level.", "The resistivity times λ is 18.8 × 10⁻¹⁶ Ω m² along b, 19.2 along c and 21.1 along a, with a harmonic mean of 19.6.", "The remaining notes are on the crystal's structure and ground state.", "The crystal's relaxation began in space group Pm with 4 atoms in the primitive cell, and ended within 0.03 Å of the higher symmetry of space group Amm2.", "Another structure of this formula, one from Alexandria in space group P2_1/m, lies 13 meV per atom below the crystal."]}, "run_times": {"this_property": ["r²SCAN single point with band energies, 3 runs (4 atoms, 420 k-points): from 35 s (bands at 200 k-points) to 67 s (bands at 320 k-points) on 4 vCPUs (Intel Xeon), summing to 2.5 min.", "r²SCAN single point with band energies, 2 runs (4 atoms, 420 k-points): 10 s (bands at 540 k-points) and 25 s (bands at 1,388 k-points) on 16 vCPUs.", "BoltzTraP2, band interpolation and Boltzmann transport, 3 runs (4 atoms, 4 bands): from 3 s (200 irreducible k-points) to 8 s (1,388 irreducible k-points) on 4 vCPUs (AMD EPYC), summing to 15 s.", "Together these used 20 vCPU-minutes."]}}